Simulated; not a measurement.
{"formula": "Zr4Cu2In5", "space_group": "P2/m", "property": "plasma frequency and Fermi velocity", "method": {"name": "r²SCAN", "program": "The DFT code and BoltzTraP2 26.3.1", "known_error": "In our tests on 28 metals, its plasma frequencies missed the measured ones by 13% in the median and were mostly too high, most of all in the magnets Fe and FeSn, at 1.7 and 2.6 times the measured."}, "notes": ["BoltzTraP2 interpolated the bands from 1806 irreducible k-points. The sums over the Fermi surface are at 300 K, without spin–orbit coupling. The plasma frequency is Drude's, unscreened. All electrons are taken to have one mean free path λ, which isn't calculated. Correlations that make electrons heavier are left out."], "values": {"plasma_frequency_eV": 2.9, "rms_fermi_velocity_1e5_m_per_s": 3.09, "resistivity_times_mean_free_path_1e-16_ohm_m2": 19.4, "lowest_plasma_frequency_eV": 1.87, "highest_plasma_frequency_eV": 4.05, "resistivity_times_mean_free_path_along_best_axis_1e-16_ohm_m2": 10.1, "resistivity_times_mean_free_path_along_worst_axis_1e-16_ohm_m2": 46.5}, "structure": {"cell": {"a": 7.483, "b": 3.214, "c": 9.38, "beta": 94.53}, "sites": [["Zr", "2m", 0.2686, 0, 0.5573], ["Zr", "2m", 0.3252, 0, 0.1377], ["Cu", "2n", 0.4349, 0.5, 0.3699], ["In", "1b", 0, 0.5, 0], ["In", "2n", 0.0506, 0.5, 0.3201], ["In", "2n", 0.3271, 0.5, 0.8461]], "relaxed_in": "r²SCAN", "starting_structure": "a calculated one from the Alexandria database"}, "ground_state": {"method": "r²SCAN", "program": "dft", "energy_above_hull_meV_per_atom": 35, "magnetic_order": "none"}, "notes_on_the_results": {"notes": ["The plasma frequency is 4.05 eV along b, 2.31 at 11° from a and 1.87 at 11° from the normal to the ab plane, with a root mean square of 2.90. On their own k-mesh, these sums have 0.69 states per eV and atom at the Fermi level.", "The resistivity times λ is 10.1 × 10⁻¹⁶ Ω m² along b, 29.8 at 12° from a and 46.5 at 12° from the normal to the ab plane, with a harmonic mean of 19.4."]}, "run_times": {"this_property": ["r²SCAN single point with band energies, 8 runs (11 atoms, 192 k-points): from 13 s (bands at 95 k-points) to 32 s (bands at 903 k-points) on 16 vCPUs (AMD EPYC), summing to 2.9 min.", "BoltzTraP2, band interpolation and Boltzmann transport, 4 runs (11 atoms, 8 bands): from 3 s (95 irreducible k-points) to 16 s (1,806 irreducible k-points) on 4 vCPUs (AMD EPYC), summing to 26 s.", "Together these used 48 vCPU-minutes."]}}